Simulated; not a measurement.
{"formula": "Ba4(HF2)(PF6)3F4", "space_group": "P-1", "property": "effective masses", "method": {"name": "r²SCAN without spin–orbit coupling or phonons, as the bare bands' conductivity masses, averaged over each edge's carriers at 300 K", "program": "The DFT code and BoltzTraP2 26.3.1", "known_error": "We have no test on bands as narrow as its holes', whose masses depend strongly on the functional, and whose real carriers often hop as small polarons, while in our tests the electrons' masses of 12 semiconductors were 8% off HSE06's."}, "notes": ["A carrier's mass is the harmonic mean over directions.", "The distance to the next band is the least at one k-point, among the states within 0.1 eV of the edge.", "Values are capped at 50 mₑ. A heavier mass is only rough, and the interpolation's noise can make it far too light.", "The remaining notes are on the crystal's structure and ground state.", "The gap of a halide in r²SCAN is typically 25 to 35% too narrow, by our tests."], "structure": {"cell": {"a": 4.713, "b": 9.039, "c": 11.57, "alpha": 67.67, "beta": 85.57, "gamma": 78.45}, "sites": [["Ba", "2i", 0.25, 0.1978, 0.2048], ["Ba", "2i", 0.4036, 0.4376, 0.7473], ["P", "1a", 0, 0, 0], ["P", "2i", 0.1606, 0.2193, 0.561], ["H", "1e", 0.5, 0.5, 0], ["F", "2i", 0.0176, 0.7202, 0.3336], ["F", "2i", 0.0414, 0.0515, 0.6186], ["F", "2i", 0.1116, 0.6973, 0.5313], ["F", "2i", 0.1211, 0.1685, 0.9561], ["F", "2i", 0.1368, 0.4776, 0.2216], ["F", "2i", 0.1985, 0.949, 0.8962], ["F", "2i", 0.261, 0.9124, 0.1007], ["F", "2i", 0.2887, 0.7145, 0.7677], ["F", "2i", 0.2865, 0.388, 0.5072], ["F", "2i", 0.343, 0.1616, 0.4578], ["F", "2i", 0.4093, 0.3999, 0.9863], ["F", "2i", 0.4352, 0.1379, 0.6569]], "relaxed_in": "r²SCAN", "starting_structure": "a calculated one from the Materials Project"}, "values": {"electron_mass_mₑ": 0.64, "electron_masses_by_direction_mₑ": {"at 9° from [1−11]": 0.57, "at 13° from [110]": 0.67, "at 29° from the normal to the bc plane": 0.7}, "electron_density_of_states_mass_mₑ": 0.63, "effective_density_of_conduction_states_at_300_K_per_cm3": 1.3e+19, "conduction_bottom_at": "Γ", "distance_to_the_next_conduction_band_eV": 0.88, "hole_mass_mₑ": 4.2, "hole_masses_by_direction_mₑ": {"along a": 1.4, "at 14° from the normal to the ab plane": "over 50", "at 18° from b": "over 50"}, "hole_density_of_states_mass_mₑ": 12, "effective_density_of_valence_states_at_300_K_per_cm3": 9.8e+20, "valence_top_at": "Γ", "distance_to_the_next_valence_band_eV": 0.0}, "ground_state": {"method": "r²SCAN", "program": "dft", "energy_above_hull_meV_per_atom": 8, "magnetic_order": "none"}, "notes_on_the_results": {"notes": ["Holes, whose edge lies at Γ: 1.39 mₑ along a, 3000 at 14° from the normal to the ab plane and 9400 at 18° from b, with a harmonic mean of 4.17. Their density-of-states mass, with all bands and valleys, is 11.5 mₑ. At the edge's own wavevector, the next band lies 0.01 eV lower. Among the states within 0.1 eV of the edge, that vertical distance falls to zero."]}, "run_times": {"this_property": ["r²SCAN single point with band energies, 6 runs (32 atoms, 30 k-points): from 11 s (bands at 1 k-point) to 62 s (bands at 320 k-points) on 16 vCPUs (AMD EPYC), summing to 3.3 min.", "BoltzTraP2, band interpolation and Boltzmann transport (32 atoms, 8 bands, 495 irreducible k-points): 14 s on 4 vCPUs (AMD EPYC).", "Together these used 53 vCPU-minutes."]}}